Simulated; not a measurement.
{"formula": "C5H11Cl3GaN", "space_group": "P-1", "property": "effective masses", "method": {"name": "r²SCAN+rVV10 without spin–orbit coupling or phonons, as the bare bands' conductivity masses, averaged over each edge's carriers at 300 K", "program": "The DFT code and BoltzTraP2 26.3.1"}, "notes": ["A carrier's mass is the harmonic mean over directions.", "The distance to the next band is the least at one k-point, among the states within 0.1 eV of the edge.", "Coordinates of k are in the reciprocal axes of the conventional cell.", "The remaining notes are on the crystal's structure and ground state.", "In a crystal of molecules, the gap in r²SCAN+rVV10 was typically 35 to 45% narrower than by G₀W₀ in our tests."], "caution": "Some of these results are doubtful; see the notes after them.", "structure": {"cell": {"a": 6.586, "b": 8.234, "c": 9.187, "alpha": 83.26, "beta": 82.33, "gamma": 80.23}, "sites": [["N", "2i", 0.1805, 0.39, 0.297], ["H", "2i", 0.0774, 0.6489, 0.7983], ["H", "2i", 0.0749, 0.0763, 0.313], ["H", "2i", 0.1177, 0.3467, 0.3994], ["H", "2i", 0.0819, 0.0731, 0.1208], ["H", "2i", 0.1509, 0.3618, 0.0775], ["H", "2i", 0.3588, 0.8747, 0.7055], ["H", "2i", 0.4167, 0.1083, 0.4189], ["H", "2i", 0.4214, 0.939, 0.2127], ["H", "2i", 0.4638, 0.4011, 0.3737], ["H", "2i", 0.475, 0.3948, 0.1806], ["H", "2i", 0.4499, 0.1106, 0.0829], ["Ga", "2i", 0.0971, 0.6336, 0.2741], ["C", "2i", 0.09, 0.3112, 0.187], ["C", "2i", 0.147, 0.1242, 0.2056], ["C", "2i", 0.3816, 0.0731, 0.1946], ["C", "2i", 0.4112, 0.3422, 0.2883], ["C", "2i", 0.4718, 0.1551, 0.3063], ["Cl", "2i", 0.2065, 0.7289, 0.4556], ["Cl", "2i", 0.2383, 0.315, 0.706], ["Cl", "2i", 0.2466, 0.7127, 0.0602]], "relaxed_in": "r²SCAN+rVV10", "starting_structure": "a measured one from the Crystallography Open Database"}, "values": {"electron_mass_mₑ": 1.2, "electron_masses_by_direction_mₑ": {"at 25° from a": 0.94, "at 12° from [1−1−1]": 1.2, "at 7° from [11−1]": 1.7}, "electron_density_of_states_mass_mₑ": 1.2, "effective_density_of_conduction_states_at_300_K_per_cm3": 3.2e+19, "conduction_bottom_at": "Γ", "distance_to_the_next_conduction_band_eV": 0.3, "hole_mass_mₑ": 6.0, "hole_masses_by_direction_mₑ": {"at 8° from [1−10]": 3.2, "at 6° from [11−1]": 8.2, "at 12° from [101]": 15}, "hole_density_of_states_mass_mₑ": 9.0, "effective_density_of_valence_states_at_300_K_per_cm3": 6.7e+20, "valence_top_at": "near k = (−0.34, 0.3, 0.11)", "distance_to_the_next_valence_band_eV": 0.0}, "ground_state": {"method": "r²SCAN+rVV10", "program": "dft", "energy_above_hull_meV_per_atom": 58, "magnetic_order": "none"}, "notes_on_the_results": {"on_the_method": {"known_error": "We have no test on crystals of molecules or on bands as narrow as its holes', whose masses depend strongly on the functional, and whose real carriers often hop as small polarons."}}, "run_times": {"this_property": ["r²SCAN+rVV10 single point with band energies, 6 runs (42 atoms, 24 k-points): from 6 s (bands at 1 k-point) to 40 s (bands at 320 k-points) on 16 vCPUs (AMD EPYC), summing to 2.4 min.", "BoltzTraP2, band interpolation and Boltzmann transport (42 atoms, 10 bands, 457 irreducible k-points): 10 s on 4 vCPUs (AMD EPYC).", "Together these used 39 vCPU-minutes."]}}